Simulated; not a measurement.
{"series": "infrared bands: dissociative adsorption, as the site changes (reaction: Si₂H₆(g) → SiH₃* + SiH₃*; crystal: Si; face: (001)-2×1; cover of the other sites: H; site's atoms: Ge and Ge)", "what_changes": "the site", "about": "These values are gathered from the members' own records, and the series may have further members that aren't given here. A pair of members is compared in the methods that have both. The methods disagree on it if two put it in opposite orders, each by more than any stated margin, and it's otherwise too close to tell if one is within that margin. Signs are counted likewise. A percentage is null where the mean size is within the margin. Agreement between methods doesn't show that they're right.", "quantities": [{"quantity": "the harmonic wavenumber of the mean M–H stretch of MH₃, after the step, in cm⁻¹", "methods_and_checks": ["Plane-wave PAW DFT on slabs in VASP 6.6.1, with each method's force constants at its own minimum, for the atoms around the named group alone. In the quantity's name, M stands for an added group's central atom, A for one of the face's own atoms other than C, N, O or a chalcogen, and Hal for a halogen. A mean is over r²SCAN+rVV10's modes of that motion, by our code's assignment, whatever their phase or intensity, so neither it nor a highest mode need be where a member's band peaks. The other methods' modes are matched to those. Anharmonicity, which these values lack, lowers a stretch of H by about 4%, or more if it's hydrogen-bonded. Against 31 measured bands of groups on semiconductors, r²SCAN+rVV10's wavenumbers (with anharmonicity for stretches of H, and otherwise harmonic) are a median 0.6% off, or 12 cm⁻¹, with 12 too high. 30 are within 6%, and the worst is 7% off. Of 23 differences of 20 cm⁻¹ or more between like bands, 23 have the right sign, and their median error is 30%. That passed our marks, which were a median of 2.5%, nine in ten within 6%, four signs in five, and differences to 50%."], "members": [{"member": "at neighbouring atoms of two dimers in one row (bare Ge and bare Ge)", "note": "Here it's the mean Si–H stretch of SiH₃ on Ge.", "r²SCAN+rVV10": 2210.0, "rev-vdW-DF2": 2141.0, "PBEsol": 2141.0}, {"member": "at the two atoms of one dimer (bare Ge and bare Ge)", "note": "Here it's the mean Si–H stretch of SiH₃ on Ge.", "r²SCAN+rVV10": 2212.0, "rev-vdW-DF2": 2141.0, "PBEsol": 2144.0}], "agreement": {"margin": 10.0, "all methods": {"on_each_member's_sign": {"agree": 2, "disagree": 0}, "on_each_pair's_order": {"agree": 0, "disagree": 0, "too_close_to_tell": 1}}, "rev-vdW-DF2 against r²SCAN+rVV10": {"on_each_member's_sign": {"agree": 2, "disagree": 0}, "on_each_pair's_order": {"agree": 0, "disagree": 0, "too_close_to_tell": 1}, "mean_difference": -70.0, "mean_absolute_difference_as_percent_of_the_mean_size": 3.2, "mean_absolute_difference_in_changes_between_members_as_percent_of_their_mean_size": null}, "PBEsol against r²SCAN+rVV10": {"on_each_member's_sign": {"agree": 2, "disagree": 0}, "on_each_pair's_order": {"agree": 0, "disagree": 0, "too_close_to_tell": 1}, "mean_difference": -68.5, "mean_absolute_difference_as_percent_of_the_mean_size": 3.1, "mean_absolute_difference_in_changes_between_members_as_percent_of_their_mean_size": null}}}, {"quantity": "the harmonic wavenumber of the mean umbrella of MH₃, after the step, in cm⁻¹", "methods_and_checks": ["Plane-wave PAW DFT on slabs in VASP 6.6.1, with each method's force constants at its own minimum, for the atoms around the named group alone. In the quantity's name, M stands for an added group's central atom, A for one of the face's own atoms other than C, N, O or a chalcogen, and Hal for a halogen. A mean is over r²SCAN+rVV10's modes of that motion, by our code's assignment, whatever their phase or intensity, so neither it nor a highest mode need be where a member's band peaks. The other methods' modes are matched to those. Anharmonicity, which these values lack, lowers a stretch of H by about 4%, or more if it's hydrogen-bonded. Against 31 measured bands of groups on semiconductors, r²SCAN+rVV10's wavenumbers (with anharmonicity for stretches of H, and otherwise harmonic) are a median 0.6% off, or 12 cm⁻¹, with 12 too high. 30 are within 6%, and the worst is 7% off. Of 23 differences of 20 cm⁻¹ or more between like bands, 23 have the right sign, and their median error is 30%. That passed our marks, which were a median of 2.5%, nine in ten within 6%, four signs in five, and differences to 50%."], "members": [{"member": "at neighbouring atoms of two dimers in one row (bare Ge and bare Ge)", "note": "Here it's the mean umbrella of SiH₃ on Ge.", "r²SCAN+rVV10": 855.0, "rev-vdW-DF2": 825.0, "PBEsol": 801.0}, {"member": "at the two atoms of one dimer (bare Ge and bare Ge)", "note": "Here it's the mean umbrella of SiH₃ on Ge.", "r²SCAN+rVV10": 855.0, "rev-vdW-DF2": 823.0, "PBEsol": 799.0}], "agreement": {"margin": 10.0, "all methods": {"on_each_member's_sign": {"agree": 2, "disagree": 0}, "on_each_pair's_order": {"agree": 0, "disagree": 0, "too_close_to_tell": 1}}, "rev-vdW-DF2 against r²SCAN+rVV10": {"on_each_member's_sign": {"agree": 2, "disagree": 0}, "on_each_pair's_order": {"agree": 0, "disagree": 0, "too_close_to_tell": 1}, "mean_difference": -31.0, "mean_absolute_difference_as_percent_of_the_mean_size": 3.6, "mean_absolute_difference_in_changes_between_members_as_percent_of_their_mean_size": null}, "PBEsol against r²SCAN+rVV10": {"on_each_member's_sign": {"agree": 2, "disagree": 0}, "on_each_pair's_order": {"agree": 0, "disagree": 0, "too_close_to_tell": 1}, "mean_difference": -55.0, "mean_absolute_difference_as_percent_of_the_mean_size": 6.4, "mean_absolute_difference_in_changes_between_members_as_percent_of_their_mean_size": null}}}, {"quantity": "the harmonic wavenumber of the highest heavy-atom stretch of MH₃, after the step, in cm⁻¹", "methods_and_checks": ["Plane-wave PAW DFT on slabs in VASP 6.6.1, with each method's force constants at its own minimum, for the atoms around the named group alone. In the quantity's name, M stands for an added group's central atom, A for one of the face's own atoms other than C, N, O or a chalcogen, and Hal for a halogen. A mean is over r²SCAN+rVV10's modes of that motion, by our code's assignment, whatever their phase or intensity, so neither it nor a highest mode need be where a member's band peaks. The other methods' modes are matched to those. Anharmonicity, which these values lack, lowers a stretch of H by about 4%, or more if it's hydrogen-bonded. Against 31 measured bands of groups on semiconductors, r²SCAN+rVV10's wavenumbers (with anharmonicity for stretches of H, and otherwise harmonic) are a median 0.6% off, or 12 cm⁻¹, with 12 too high. 30 are within 6%, and the worst is 7% off. Of 23 differences of 20 cm⁻¹ or more between like bands, 23 have the right sign, and their median error is 30%. That passed our marks, which were a median of 2.5%, nine in ten within 6%, four signs in five, and differences to 50%."], "members": [{"member": "at neighbouring atoms of two dimers in one row (bare Ge and bare Ge)", "note": "Here it's the highest heavy-atom stretch of SiH₃ on Ge.", "r²SCAN+rVV10": 349.0, "rev-vdW-DF2": 336.0, "PBEsol": 342.0}, {"member": "at the two atoms of one dimer (bare Ge and bare Ge)", "note": "Here it's the highest heavy-atom stretch of SiH₃ on Ge.", "r²SCAN+rVV10": 353.0, "rev-vdW-DF2": 338.0, "PBEsol": 343.0}], "agreement": {"margin": 10.0, "all methods": {"on_each_member's_sign": {"agree": 2, "disagree": 0}, "on_each_pair's_order": {"agree": 0, "disagree": 0, "too_close_to_tell": 1}}, "rev-vdW-DF2 against r²SCAN+rVV10": {"on_each_member's_sign": {"agree": 2, "disagree": 0}, "on_each_pair's_order": {"agree": 0, "disagree": 0, "too_close_to_tell": 1}, "mean_difference": -14.0, "mean_absolute_difference_as_percent_of_the_mean_size": 4.0, "mean_absolute_difference_in_changes_between_members_as_percent_of_their_mean_size": null}, "PBEsol against r²SCAN+rVV10": {"on_each_member's_sign": {"agree": 2, "disagree": 0}, "on_each_pair's_order": {"agree": 0, "disagree": 0, "too_close_to_tell": 1}, "mean_difference": -8.5, "mean_absolute_difference_as_percent_of_the_mean_size": 2.4, "mean_absolute_difference_in_changes_between_members_as_percent_of_their_mean_size": null}}}]}